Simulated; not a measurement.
{"formula": "SrGa3Cr9O19", "space_group": "P6_3/mmc", "property": "relaxed structure and formation energy", "method": {"name": "r²SCAN+U (U = 1 eV on Cr)", "program": "dft", "known_error": "On oxides and halides with a U in our tests, it missed measured formation enthalpies by 0.03 eV per atom and volumes by 1% on average. Its competing phases and elements may have used any of our builds. Put on one zero, their energies agreed within 0.13 meV per atom in nine of ten, but about one magnetic run in fifty ended in another state."}, "notes": ["A learned potential took the relaxation's first steps, and DFT finished it. No distortion of lower symmetry was looked for, except any that an order of spins or orbitals brings, so the crystal may be unstable against one.", "The hull is built from a list of measured and predicted phases of these elements, in the same method. Most of those were relaxed by a learned potential and then loosely by DFT, which in a few left the potential's cell as it was.", "The energies of the metals with a U, and of O₂, F₂ and Cl₂, each have a shift that is fitted to measured formation enthalpies.", "A label such as Ga1 counts that element's sites, in the structure's order.", "Its gap is called direct or indirect in the zone of the magnetic cell, which is twice as large as the crystal's primitive cell and folds its bands.", "In our tests on oxides, the gap in r²SCAN with a U missed measured ones by 0.5 eV on average, and was about as often too wide as too narrow.", "r²SCAN+U can choose the wrong magnetic order, or give one to a crystal that really has none."], "caution": "Some of these results are doubtful; see the notes after them.", "values": {"formation_energy_eV_per_atom": -2.412, "energy_above_hull_meV_per_atom": 0, "band_gap_eV": 2.31, "gap_is_direct": true, "least_direct_gap_eV": 2.31, "density_g_per_cm3": 5.37, "volume_Å3_per_atom": 10.34, "magnetic_order": "antiferromagnetic", "kind_of_order_is_decided_in_this_method": true, "net_moment_μB_per_formula_unit": 0.0, "dimensions_of_bonding": 3, "is_polar": false, "nearest_neighbours_Å": {"Ga–O": 1.83, "Cr–O": 1.91, "Sr–O": 2.76}, "neighbours": {"Sr": "12 O (6 at 2.76 and 6 at 2.91 Å) [SrO₁₂ anticuboctahedron]", "Ga1": "5 O (3 at 1.83 and 2 at 2.21 Å) [GaO₃ trigonal plane]", "Ga2": "4 O (3 at 1.86 and 1 at 1.88 Å) [GaO₄ tetrahedron]", "Cr1, Cr2 and Cr3": "6 O at 1.91 to 2.06 Å [CrO₆ octahedron, angles 82 to 100°]", "O1": "3 Cr at 1.97 Å and 1 Ga at 2.21 Å", "O2 and O4": "1 Ga at 1.86 to 1.88 Å and 3 Cr at 1.98 to 2.06 Å", "O3": "1 Ga at 1.83 Å, 2 Cr at 2.01 Å and 2 Sr at 2.91 Å", "O5": "3 Cr (2 at 1.91 and 1 at 1.97 Å) and 1 Sr at 2.76 Å"}, "shortest_distances_of_other_pairs_Å": {"Cr–Cr": 2.62, "Sr–Ga": 3.35, "Ga–Cr": 3.41, "Ga–Ga": 3.58, "Sr–Cr": 3.6}, "lowest_mixture_of_other_formulas": [{"formula": "Cr2O3", "space_group": "R-3c", "share_of_atoms": 0.703, "formation_energy_eV_per_atom": -2.375, "structure_is_from": "the Materials Project"}, {"formula": "SrGa2O4", "space_group": "P2_1/c", "share_of_atoms": 0.197, "formation_energy_eV_per_atom": -2.545, "structure_is_from": "the Materials Project"}, {"formula": "SrGa12O19", "space_group": "P6_3mc", "share_of_atoms": 0.1, "formation_energy_eV_per_atom": -2.259, "structure_is_from": "the Materials Project"}], "energy_above_that_mixture_meV_per_atom": -16}, "structure": {"cell": {"a": 5.807, "c": 22.65}, "sites": [["Sr", "2c", "1/3", "2/3", 0.25], ["Ga", "2b", 0, 0, 0.25], ["Ga", "4f", "1/3", "2/3", 0.5277], ["Cr", "2a", 0, 0, 0], ["Cr", "4f", "1/3", "2/3", 0.6922], ["Cr", "12k", 0.1681, 0.3362, 0.1078], ["O", "4e", 0, 0, 0.1524], ["O", "4f", "1/3", "2/3", 0.0553], ["O", "6h", 0.8182, 0.6364, 0.25], ["O", "12k", 0.1571, 0.3142, 0.5527], ["O", "12k", 0.4937, 0.9874, 0.1513]], "relaxed_in": "r²SCAN+U (U = 1 eV on Cr)", "before_relaxation": {"source": "a calculated one from the Materials Project", "space_group": "P6_3mc", "cell": {"a": 5.913, "c": 23.041}, "sites": [["Sr", "2b", "1/3", "2/3", 0], ["Ga", "2a", 0, 0, 0.0049], ["Ga", "2b", "1/3", "2/3", 0.2785], ["Ga", "2b", "1/3", "2/3", 0.7233], ["Cr", "2a", 0, 0, 0.2507], ["Cr", "2b", "1/3", "2/3", 0.4418], ["Cr", "2b", "1/3", "2/3", 0.5594], ["Cr", "6c", 0.1683, 0.8317, 0.1429], ["Cr", "6c", 0.1677, 0.8323, 0.8586], ["O", "2a", 0, 0, 0.0985], ["O", "2a", 0, 0, 0.4021], ["O", "2b", "1/3", "2/3", 0.1954], ["O", "2b", "1/3", "2/3", 0.8058], ["O", "6c", 0.1571, 0.8429, 0.3033], ["O", "6c", 0.1571, 0.8429, 0.6978], ["O", "6c", 0.1816, 0.8184, 0.5009], ["O", "6c", 0.4923, 0.5077, 0.0992], ["O", "6c", 0.4929, 0.5071, 0.9021]]}}, "notes_on_the_results": {"notes": ["The crystal's relaxation began in space group P6_3mc with 64 atoms in the primitive cell, and ended within 0.03 Å of the higher symmetry of space group P6_3/mmc.", "Through its 12 O, Sr shares faces with 6 Cr, edges with 3 Ga and 6 Cr, and corners with 6 Sr. Through its 5 O, Ga1 shares edges with 3 Sr, and corners with 12 Cr. Through its 4 O, Ga2 shares corners with 12 Cr. Through its 6 O, Cr1 shares edges with 6 Cr, and corners with 6 Ga. Through its 6 O, Cr2 shares faces with 3 Sr and 1 Cr, and corners with 3 Ga and 6 Cr (Cr–O–Cr 127°). Through its 6 O, Cr3 shares edges with 1 Sr and 5 Cr, and corners with 4 Ga and 2 Cr (Cr–O–Cr 127°).", "The formation energy is relative to fcc Sr (ferromagnetic in r²SCAN, unlike the real metal; the moments lower that metal by about 8 meV per Sr atom), α-Ga, Cr's fitted energy and O₂'s fitted energy.", "No other structure of this formula was found to lie lower.", "In its magnetic order, a distortion shifts atoms by up to 0.02 Å, which is averaged out in the structure that is given.", "Occupations of the d shells' natural orbitals, out of 1 for each spin, with U = 1 eV on Cr: Cr1, majority 0.98 × 3, 0.31, 0.30 and minority 0.24 × 2, 0.09 × 2, 0.08; Cr2, majority 0.98 × 2, 0.97, 0.31, 0.30 and minority 0.24, 0.23, 0.10, 0.09 × 2; Cr3, majority 0.98 × 3, 0.32, 0.30 and minority 0.25, 0.24, 0.11, 0.09 × 2."]}, "run_times": {"relaxation_and_ground_state": ["The learned potential PET-OMat, first guess at the structure, which DFT may not use (64 atoms): 21 s on 4 vCPUs (AMD EPYC).", "r²SCAN+U single point, 54 runs: from 32 s to 3.0 min (both of those: 64 atoms, 16 k-points, spin-polarised, light settings) on 4 vCPUs, summing to 79 min.", "r²SCAN+U single point, 30 runs (spin-polarised, light settings): from 15 s to 69 s (both of those: 64 atoms, 16 k-points) on 16 vCPUs, summing to 18 min.", "r²SCAN+U single point, 7 runs (spin-polarised, light settings): from 4 s (64 atoms, 16 k-points) to 5 s (128 atoms, 8 k-points) on one H100 GPU, summing to 30 s.", "r²SCAN+U relaxation (64 atoms, 16 k-points, spin-polarised, 10 steps): 9 s on one H100 GPU.", "r²SCAN+U relaxation, 6 runs (spin-polarised): from 91 s (64 atoms, 98 k-points, 2 steps) to 7.0 min (128 atoms, 30 k-points, 2 steps) on 16 vCPUs (AMD EPYC), summing to 19 min.", "r²SCAN+U relaxation (64 atoms, 16 k-points, spin-polarised, 5 steps): 5.6 min on 4 vCPUs (Intel Xeon Platinum 8488C).", "r²SCAN+U single point with band energies (128 atoms, 30 k-points, bands at 34 k-points, spin-polarised): 15 s on one H100 GPU.", "r²SCAN+U single point with band energies (128 atoms, 30 k-points, bands at 10 k-points, spin-polarised): 4.0 min on 16 vCPUs (AMD EPYC 9R45).", "Together these used 17 vCPU-hours and 54 s of an H100."]}}